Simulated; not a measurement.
{"formula": "In2GeSe4", "space_group": "C2/m", "property": "Bader charges", "method": {"name": "r²SCAN+rVV10, with Bader's analysis of the density", "program": "our DFT code", "known_error": "In our tests on over 100 crystals, our DFT code's and VASP's mean charges of an element differed by 0.01 e in the median, and by about 0.3 e at most, in perchlorates, where our DFT code's match a calculation with all the electrons."}, "notes": ["A Bader charge is not an oxidation state: in a salt it's usually smaller, and in an alloy it also counts how the atoms share the space.", "Our own script averages the atoms' charges, and gives any maximum of the density on a bond between two like atoms of a non-metal or metalloid to those atoms."], "caution": "The crystal's structure or ground state is in some doubt; see the notes after the results.", "structure": {"cell": {"a": 14.169, "b": 3.993, "c": 6.787, "beta": 114.85}, "sites": [["In", "4i", 0.27, 0, 0.2872], ["Ge", "2a", 0, 0, 0], ["Se", "4i", 0.1206, 0, 0.4467], ["Se", "4i", 0.3637, 0, 0.0131]], "relaxed_in": "r²SCAN+rVV10", "starting_structure": "a calculated one from the Alexandria database"}, "values": {"mean_charges_e": {"In": 1.21, "Ge": 0.78, "Se": -0.8}, "mean_basin_volumes_Å3": {"In": 17.0, "Ge": 17.8, "Se": 30.6}}, "ground_state": {"method": "r²SCAN+rVV10", "program": "our DFT code", "energy_above_hull_meV_per_atom": 64, "magnetic_order": "none"}, "notes_on_the_results": {"notes": ["The remaining notes are on the crystal's structure and ground state.", "In r²SCAN+rVV10, a gap as narrow as this crystal's is often half the real one, or less."]}, "run_times": {"this_property": ["Our DFT code, r²SCAN+rVV10 single point with Bader charges (7 atoms, 240 k-points): 29 s on 4 vCPUs (AMD EPYC)."]}}